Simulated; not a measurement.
{"material": "amorphous SiO₂/largely crystalline HfO₂ with an oxide layer of Ac", "family": "dipole layers between amorphous silica and largely crystalline hafnia", "design": {"dopant": "Ac", "codopant": null, "share": 50}, "added_cations_1e14_per_cm2": {"Ac": 7.26}, "method": "Learned potentials made this structure. NEP89 quenched the two films, and PET-MAD relaxed them, and then, with every mass set to 25 u, melted the middle of the stack at 5000 K, held it at 3200 K for 4.5 ps, cooled it to 1400 K in 9 ps and then to 100 K, and relaxed it. r²SCAN at 500 eV (PAW, Γ point, dipole correction) then relaxed it for up to 12 steps, towards 0.12 eV/Å. Atoms tagged 0 stayed where the potentials put them, and those tagged 2 moved as one body. The undoped stacks' and crystalline oxides' values were calculated beforehand in the DFT code, with the same PAW files. A threshold shift is the vacuum step of a blank, which is the same stack with a layer of HfO₂, less this stack's.", "check_against_measurements": "This method missed its check: for six elements, differences between mean shifts were 0.32 V off, where 0.25 was allowed and predicting no change gives 0.44. That supports a large change's direction, and not its size. The other quantities are unchecked. No measured shift was compared for Ac.", "limits": "There is no silicon channel, gate metal or fixed charge, and the layer was put at the interface by hand. The potentials have no explicit long-range electrostatics. PET-MAD's energies favour large dipoles more than r²SCAN's do, so it probably exaggerates differences between layers. The slab's free faces can set its gap. The melt's height is fixed by an assumed volume for each oxide, which the added thickness mostly repeats.", "note": "This is one small glass. Its step scatters from glass to glass by 0.6 to 1.2 V, depending on the layer, so only the mean of many is a prediction. A state's shares are as the DFT code divides it among the atoms, and another division would give other shares.", "zero_of_the_shifts": "The blank only adds HfO₂ to HfO₂, which should shift nothing, yet its vacuum step lies 0.26 ± 0.05 V from that of the stack with no layer, for an unknown cause. So the zero of these shifts is unsure by about that much, and those from the blank were mostly more negative than the measured ones.", "threshold_shift_of_all_cells_V": {"mean": -0.705, "standard_error": 0.076, "cells": 128, "mean_from_the_stack_with_no_layer": -0.44}, "r2SCAN": {"vacuum_step_hafnia_less_silica_eV": 0.933, "slab_gap_eV": 1.415, "highest_filled_state_shares": {"O": 0.95, "Si": 0.0, "Hf": 0.04, "Ac": 0.01}, "lowest_empty_state_shares": {"O": 0.48, "Si": 0.51, "Hf": 0.0, "Ac": 0.01}, "threshold_shift_V": -2.228, "largest_force_left_eV_per_angstrom": 0.953, "dopants": {"Ac": {"effective_coordination_number": 5.76, "oxygen_bond_angstrom": 2.515, "share_of_its_oxygens_on_Si": 0.61, "share_of_its_oxygens_on_Hf": 0.52}}, "Si_O_Si_bridges": 38, "oxygens_on_one_Si": 19, "O_O_bonds": 0}, "structure_from_the_learned_potentials": {"cell_angstrom": [10.5, 10.5, 30.0], "elements": "O O Si O O O O Si O O O Si O O O Si O Si Si O O O O O O O Si O Si Si O O O Si O O Si O Si O Si O O O O Si O O Si O Si O O O O Si O O Si O O Si Si O O Si Si O Si Si O O O O Hf O O O O O O O O O Hf Hf O Hf Hf O O Hf O Hf O O O Hf O Hf Hf O O O O O O Hf Hf O O O Hf Hf O O Hf O Hf O O Hf O O O Hf O O O O Hf Hf O Hf O O O Hf O O O O Hf Hf Ac O O Ac Ac O Ac O Ac O O Ac O O Ac Ac O O O O", "tags": "10001001100001100100101100100110101011111001100111110011100001001111001122121112221222121112211211212121222122111212121122221221111222112111212111111111111111111111", "positions_angstrom": [[6.335, 9.033, 9.994], [10.329, 9.98, 5.5], [3.38, 1.358, 6.204], [6.757, 5.049, 8.397], [0.972, 9.273, 9.844], [6.169, 8.656, 5.7], [4.841, 9.188, 7.883], [2.264, 9.394, 10.81], [3.375, 6.225, 15.102], [3.032, 5.545, 5.275], [8.821, 7.913, 5.576], [7.364, 7.682, 6.244], [7.902, 3.769, 6.428], [6.326, 7.857, 14.543], [3.12, 2.088, 10.376], [0.332, 0.782, 6.319], [10.494, 8.426, 7.609], [4.193, 2.109, 9.186], [10.331, 9.633, 8.698], [9.469, 2.91, 8.425], [8.339, 9.823, 14.093], [4.723, 3.605, 9.025], [4.878, 6.225, 9.95], [5.339, 0.953, 9.449], [10.488, 4.592, 6.72], [1.016, 7.548, 5.31], [10.271, 3.435, 9.76], [3.54, 8.05, 5.938], [9.413, 3.357, 6.864], [3.118, 5.143, 13.92], [4.459, 5.166, 12.89], [0.295, 0.471, 7.922], [6.087, 5.022, 16.606], [10.304, 8.426, 5.978], [1.741, 5.506, 13.182], [1.853, 0.997, 5.883], [6.712, 9.38, 14.312], [6.859, 10.302, 15.826], [1.757, 1.84, 11.214], [5.031, 2.565, 12.552], [2.097, 2.938, 15.762], [9.912, 2.078, 5.996], [6.963, 6.157, 5.94], [9.586, 4.048, 11.058], [0.862, 4.552, 9.186], [3.625, 4.202, 6.042], [1.872, 6.428, 7.441], [1.099, 8.339, 14.802], [7.779, 8.261, 9.425], [2.441, 8.162, 11.828], [5.641, 4.858, 9.596], [0.516, 2.036, 10.215], [3.558, 1.579, 7.81], [3.666, 2.724, 5.352], [6.781, 4.197, 13.694], [5.105, 9.861, 9.306], [1.981, 0.244, 11.691], [4.324, 0.111, 5.736], [2.386, 6.914, 5.957], [5.187, 4.408, 6.409], [7.48, 7.823, 7.843], [8.377, 0.475, 15.319], [4.714, 9.126, 6.281], [2.556, 3.998, 7.265], [7.771, 4.748, 18.738], [7.552, 5.416, 17.237], [5.67, 4.001, 12.522], [1.596, 2.612, 12.578], [6.7, 4.818, 6.786], [1.29, 4.928, 7.677], [6.275, 4.418, 11.062], [8.853, 9.576, 9.342], [6.368, 5.689, 24.66], [1.117, 8.443, 22.9], [2.763, 3.109, 19.208], [1.109, 5.715, 22.708], [1.279, 4.574, 18.822], [8.51, 4.492, 16.303], [10.208, 8.1, 17.287], [4.621, 8.444, 22.888], [4.62, 0.469, 22.703], [6.368, 0.438, 24.656], [0.694, 3.757, 15.787], [2.865, 5.69, 24.654], [9.87, 9.562, 23.197], [8.116, 1.726, 24.293], [4.558, 4.253, 19.145], [8.116, 6.974, 24.29], [1.267, 0.38, 20.511], [2.955, 1.674, 20.651], [0.948, 1.814, 19.142], [4.617, 1.727, 24.287], [4.616, 3.193, 22.898], [4.683, 0.498, 20.523], [4.774, 7.048, 19.121], [9.867, 8.127, 24.725], [2.628, 6.906, 20.533], [7.988, 0.47, 20.582], [6.365, 8.13, 24.712], [4.446, 5.693, 20.52], [4.617, 6.979, 24.282], [3.016, 9.669, 21.046], [6.365, 2.88, 24.721], [6.197, 1.829, 20.825], [1.113, 3.19, 22.897], [9.864, 5.685, 24.66], [8.123, 8.439, 22.9], [8.782, 8.145, 18.671], [9.862, 4.309, 23.19], [9.864, 2.878, 24.718], [8.156, 1.998, 14.795], [7.536, 7.381, 20.102], [8.205, 5.685, 20.607], [2.864, 4.311, 23.19], [9.988, 6.77, 19.769], [2.871, 8.129, 24.711], [3.172, 8.401, 19.29], [9.871, 0.437, 24.669], [6.352, 3.095, 19.317], [2.767, 2.876, 17.21], [2.865, 2.879, 24.717], [2.87, 9.562, 23.186], [8.123, 0.464, 22.712], [4.618, 5.714, 22.704], [7.646, 7.015, 17.332], [1.116, 1.726, 24.289], [2.872, 0.438, 24.654], [6.37, 4.688, 20.97], [4.054, 10.097, 16.033], [6.333, 9.831, 21.093], [5.276, 0.697, 17.097], [6.367, 4.311, 23.192], [8.114, 3.186, 22.897], [1.114, 6.976, 24.289], [8.34, 2.263, 19.731], [9.876, 4.524, 21.1], [8.115, 5.714, 22.708], [1.005, 5.63, 20.495], [9.85, 6.061, 14.172], [2.795, 4.419, 21.008], [1.113, 0.468, 22.708], [9.874, 10.157, 21.017], [6.374, 9.562, 23.186], [6.71, 3.303, 15.529], [0.183, 7.687, 12.903], [9.57, 0.513, 16.36], [5.673, 9.936, 13.228], [3.809, 1.03, 13.723], [10.05, 3.879, 13.396], [4.738, 1.804, 18.743], [4.917, 7.317, 16.553], [3.788, 9.47, 10.205], [9.658, 2.678, 17.832], [4.614, 9.82, 18.738], [5.175, 2.05, 15.546], [1.352, 9.881, 16.586], [6.946, 2.319, 17.423], [1.497, 9.596, 19.019], [0.854, 6.333, 16.282], [4.943, 7.51, 11.855], [3.097, 3.673, 14.663], [1.87, 1.43, 15.239], [8.146, 10.0, 18.835], [2.675, 7.762, 17.432]]}, "structure_after_r2SCAN": {"cell_angstrom": [10.5, 10.5, 30.0], "elements": "O O Si O O O O Si O O O Si O O O Si O Si Si O O O O O O O Si O Si Si O O O Si O O Si O Si O Si O O O O Si O O Si O Si O O O O Si O O Si O O Si Si O O Si Si O Si Si O O O O Hf O O O O O O O O O Hf Hf O Hf Hf O O Hf O Hf O O O Hf O Hf Hf O O O O O O Hf Hf O O O Hf Hf O O Hf O Hf O O Hf O O O Hf O O O O Hf Hf O Hf O O O Hf O O O O Hf Hf Ac O O Ac Ac O Ac O Ac O O Ac O O Ac Ac O O O O", "tags": "10001001100001100100101100100110101011111001100111110011100001001111001122121112221222121112211211212121222122111212121122221221111222112111212111111111111111111111", "positions_angstrom": [[6.233, 9.107, 9.976], [10.329, 9.98, 5.5], [3.38, 1.358, 6.204], [6.757, 5.049, 8.397], [0.774, 9.185, 9.913], [6.169, 8.656, 5.7], [4.841, 9.188, 7.883], [2.108, 9.332, 10.856], [3.837, 5.479, 14.777], [3.032, 5.545, 5.275], [8.821, 7.913, 5.576], [7.364, 7.682, 6.244], [7.902, 3.769, 6.428], [6.398, 6.991, 14.303], [3.071, 2.138, 10.376], [0.332, 0.782, 6.319], [10.494, 8.426, 7.609], [4.151, 2.134, 9.213], [10.331, 9.633, 8.698], [9.469, 2.91, 8.425], [8.421, 8.972, 13.867], [4.723, 3.605, 9.025], [5.22, 6.041, 10.299], [5.263, 0.92, 9.441], [10.488, 4.592, 6.72], [1.016, 7.548, 5.31], [10.267, 3.447, 9.785], [3.54, 8.05, 5.938], [9.413, 3.357, 6.864], [3.327, 4.334, 13.75], [4.618, 4.144, 12.715], [0.295, 0.471, 7.922], [6.118, 4.135, 16.436], [10.304, 8.426, 5.978], [2.335, 5.184, 12.799], [1.853, 0.997, 5.883], [6.822, 8.509, 14.099], [6.911, 9.387, 15.612], [1.712, 1.834, 11.213], [5.338, 1.67, 12.202], [2.022, 1.983, 15.474], [9.912, 2.078, 5.996], [6.963, 6.157, 5.94], [9.582, 4.069, 11.06], [0.848, 4.584, 9.182], [3.625, 4.202, 6.042], [1.872, 6.428, 7.441], [1.298, 7.349, 14.601], [7.469, 8.837, 9.044], [2.364, 8.134, 11.847], [5.788, 4.673, 9.712], [0.506, 2.019, 10.146], [3.558, 1.579, 7.81], [3.666, 2.724, 5.352], [6.968, 3.293, 13.513], [4.87, 9.874, 9.342], [1.895, 0.232, 11.614], [4.324, 0.111, 5.736], [2.386, 6.914, 5.957], [5.187, 4.408, 6.409], [7.48, 7.823, 7.843], [8.428, -0.414, 15.138], [4.714, 9.126, 6.281], [2.556, 3.998, 7.265], [7.82, 3.785, 18.492], [7.606, 4.501, 17.019], [5.884, 3.152, 12.311], [1.42, 2.583, 12.542], [6.7, 4.818, 6.786], [1.29, 4.928, 7.677], [6.481, 3.806, 10.909], [8.774, 9.658, 9.27], [6.362, 4.671, 24.398], [1.112, 7.425, 22.637], [2.772, 2.082, 18.948], [1.104, 4.697, 22.446], [1.315, 3.6, 18.517], [8.522, 3.578, 16.04], [10.258, 7.25, 17.065], [4.616, 7.427, 22.625], [4.614, -0.548, 22.44], [6.362, -0.579, 24.393], [0.605, 2.75, 15.578], [2.86, 4.672, 24.392], [9.865, 8.545, 22.935], [8.11, 0.708, 24.03], [4.534, 3.292, 18.87], [8.111, 5.957, 24.027], [1.257, -0.598, 20.274], [2.979, 0.665, 20.393], [0.896, 0.916, 19.061], [4.612, 0.71, 24.024], [4.611, 2.175, 22.635], [4.69, -0.505, 20.272], [4.82, 6.133, 19.0], [9.862, 7.11, 24.462], [2.606, 5.891, 20.252], [7.966, -0.519, 20.322], [6.36, 7.112, 24.449], [4.43, 4.693, 20.272], [4.612, 5.962, 24.019], [3.026, 8.666, 20.803], [6.36, 1.862, 24.459], [6.168, 0.844, 20.602], [1.108, 2.172, 22.634], [9.859, 4.668, 24.398], [8.118, 7.422, 22.637], [8.876, 7.254, 18.481], [9.857, 3.292, 22.927], [9.858, 1.86, 24.455], [8.097, 1.084, 14.614], [7.624, 6.447, 19.883], [8.231, 4.726, 20.351], [2.858, 3.293, 22.927], [10.045, 5.769, 19.491], [2.865, 7.111, 24.448], [3.158, 7.427, 19.08], [9.865, -0.581, 24.406], [6.357, 2.13, 19.119], [2.618, 1.671, 16.942], [2.859, 1.861, 24.454], [2.865, 8.544, 22.924], [8.117, -0.554, 22.449], [4.613, 4.697, 22.442], [7.751, 6.09, 17.135], [1.11, 0.708, 24.026], [2.866, -0.58, 24.391], [6.376, 3.7, 20.692], [4.161, 9.196, 15.687], [6.321, 8.83, 20.829], [5.294, -0.223, 16.882], [6.362, 3.293, 22.929], [8.108, 2.168, 22.635], [1.109, 5.959, 24.026], [8.291, 1.29, 19.505], [9.876, 3.519, 20.833], [8.109, 4.696, 22.446], [1.012, 4.596, 20.237], [10.105, 5.117, 14.135], [2.78, 3.393, 20.746], [1.107, -0.55, 22.446], [9.849, 9.097, 20.703], [6.368, 8.544, 22.924], [6.676, 2.408, 15.405], [0.38, 6.633, 12.693], [9.647, -0.339, 16.134], [5.794, 9.065, 12.988], [3.99, 0.203, 13.511], [9.64, 3.01, 13.456], [4.732, 0.854, 18.512], [5.121, 6.561, 16.518], [3.499, 9.477, 10.011], [9.716, 1.831, 17.673], [4.634, 8.844, 18.419], [5.117, 1.211, 15.36], [1.447, 8.992, 16.286], [6.925, 1.372, 17.184], [1.554, 8.699, 18.742], [0.938, 5.408, 16.208], [4.488, 6.778, 12.494], [3.049, 2.981, 14.601], [1.919, 0.561, 14.721], [8.049, 9.047, 18.553], [2.758, 6.818, 17.214]]}, "run_times": ["melt and quench of 2 cells with the learned potential PET-MAD, 64 runs (164 atoms): 2,915 to 5,634 s each on 4 vCPUs (AMD EPYC, Intel Xeon).", "r²SCAN relaxation, 128 runs (164 atoms): 361 to 2,056 s each on 16 vCPUs (AMD EPYC, Intel Xeon).", "HSE06 single point, 4 runs (164 atoms): 862 to 1,192 s each on 16 vCPUs (AMD EPYC)."]}